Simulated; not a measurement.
{"formula": "Sr3Ca3Ru4O14", "space_group": "P1", "property": "magnetic ground state among collinear orders", "method": {"name": "r²SCAN", "program": "dft", "known_error": "On oxides and halides that come out as metals without a U in our tests, it told rightly whether a magnet has a net moment or is an antiferromagnet in 25 of 44, and gave moments to 32 of 38 that have no magnetic order. Its competing phases and elements may have used one too. Put on one zero, their energies agreed within 0.13 meV per atom in nine of ten, but about one magnetic run in fifty ended in another state."}, "notes": ["The moments are spins alone, and a site's is that within a sphere whose radius is about 0.4 of its atom's shortest bond. That holds only a third to three quarters of a 4d or 5d ion's spin.", "A label such as Ru1 counts that element's sites, in the structure's order.", "Without a U, r²SCAN can turn an insulating oxide or halide with moments into a metal.", "r²SCAN can give a metal moments that are too large, or that the real one lacks, and can choose the wrong order."], "caution": "Some of these results are doubtful; see the notes after them.", "values": {"magnetic_order": "ferromagnetic", "kind_of_order_is_decided_in_this_method": false, "net_moment_μB_per_formula_unit": 8.0, "magnetisation_T": 0.31, "site_moments_μB": {"Ru1": 1.08, "Ru2": 1.07, "Ru3": 1.1, "Ru4": 1.2, "O1": 0.24, "O2": 0.06, "O3": 0.11, "O4": 0.12, "O5": 0.18, "O6": 0.15, "O7": 0.12, "O8": 0.07, "O9": 0.23, "O10": 0.08, "O11": 0.12, "O12": 0.14, "O13": 0.16, "O14": 0.13}, "spin_polarisation_at_fermi_level_percent": -100, "whole_band_gap_of_the_insulating_spin_eV": 1.07, "list_of_orders": [{"order": "spins opposed in none of the Ru1–Ru3 pairs at 3.90 Å, none of the Ru2–Ru4 pairs at 3.91 Å, none of the Ru1–Ru3 pairs at 3.93 Å, all of the Ru1–Ru4 pairs at 6.53 Å and all of the Ru3–Ru4 pairs at 6.56 Å", "energy_meV_per_magnetic_atom": -0.2}, {"order": "parallel spins", "energy_meV_per_magnetic_atom": 0}, {"order": "spins opposed in 2/3 of the Ru1–Ru3 pairs at 3.90 Å, half of the Ru2–Ru4 pairs at 3.91 Å, none of the Ru1–Ru3 pairs at 3.93 Å, none of the Ru1–Ru4 pairs at 6.53 Å and all of the Ru3–Ru4 pairs at 6.56 Å", "energy_meV_per_magnetic_atom": 41}, {"order": "spins opposed in all of the Ru1–Ru3 pairs at 3.90 Å, all of the Ru2–Ru4 pairs at 3.91 Å, all of the Ru1–Ru3 pairs at 3.93 Å, none of the Ru1–Ru4 pairs at 6.53 Å and all of the Ru3–Ru4 pairs at 6.56 Å", "energy_meV_per_magnetic_atom": 152}]}, "structure": {"cell": {"a": 5.521, "b": 5.526, "c": 10.305, "alpha": 105.54, "beta": 90.38, "gamma": 90.04}, "sites": [["Sr", "1a", 0, 0, 0], ["Sr", "1a", 0.0518, 0.1887, 0.3772], ["Sr", "1a", 0.5481, 0.6759, 0.3743], ["Ca", "1a", 0.4828, 0.4785, 1.0012], ["Ca", "1a", 0.4829, 0.8518, 0.7499], ["Ca", "1a", 0.9825, 0.382, 0.7504], ["Ru", "1a", 0.0195, 0.5829, 0.1765], ["Ru", "1a", 0.0218, 0.7813, 0.5756], ["Ru", "1a", 0.5213, 0.0802, 0.1771], ["Ru", "1a", 0.5229, 0.2814, 0.578], ["O", "1a", 0.0119, 0.7358, 0.3776], ["O", "1a", 0.0395, 0.4454, 0.9762], ["O", "1a", 0.0439, 0.8135, 0.7671], ["O", "1a", 0.2329, 0.0899, 0.6058], ["O", "1a", 0.2433, 0.8497, 0.1605], ["O", "1a", 0.3019, 0.3734, 0.1991], ["O", "1a", 0.3147, 0.5578, 0.5507], ["O", "1a", 0.5166, 0.0371, 0.9777], ["O", "1a", 0.5226, 0.129, 0.3784], ["O", "1a", 0.5401, 0.4414, 0.7757], ["O", "1a", 0.7311, 0.0081, 0.6089], ["O", "1a", 0.7326, 0.7796, 0.1485], ["O", "1a", 0.8017, 0.3119, 0.1995], ["O", "1a", 0.8116, 0.4777, 0.5534]], "relaxed_in": "r²SCAN", "starting_structure": "a calculated one from the Materials Project"}, "ground_state": {"method": "r²SCAN", "program": "dft", "energy_above_hull_meV_per_atom": 20}, "notes_on_the_results": {"notes": ["By their coarse meshes of k-points, the list's energies can be several meV off.", "The polarisation is averaged over about 0.1 eV, and is negative since it favours the minority spin.", "The magnetic order is undecided, since the lowest states are too close to rank with confidence. One of them has opposed spins and no net moment, and the values are for another. The pairs that O bridges at over 140° are Ru–O–Ru at 3.89 to 3.98 Å (154 to 165°).", "No state is clearly lower than this one, of those found from 35 collinear starts. The list's distances and energies, per Ru, are from rougher runs with fewer k-points, on the structure relaxed from parallel spins. With the full k-points, and relaxed only where that promised a gain, the best other state lies 0.1 meV per Ru lower. That is so slight that parallel spins are shown by convention. The list leaves out further states, from +41 up.", "It is a half-metal, with its gap in the majority spin.", "The ground state leaves out spin–orbit coupling, which is strong on Ru, and can change or remove the moments, and with them the order and any gap."]}}